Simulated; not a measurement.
{"formula": "Ir3Ge2", "space_group": "Cmcm", "property": "optical response and colour of a metal", "method": {"name": "r²SCAN", "program": "dft", "known_error": "In our tests on 21 metals, its reflectance near 633 nm missed the measured one by 4 percentage points in the median, but by 19 to 28 in copper, TiN and AuAl₂, and in an earlier test by 38 in VN."}, "notes": ["The spectrum is that of independent particles, without local fields or spin–orbit coupling. The free electrons' damping isn't calculated, but taken as 0.1 eV. The transitions between bands are smeared by 0.1 eV, and their lifetimes, which would smooth peaks and dips, are left out.", "A reflectance is a flat surface's at normal incidence, and the colour is that of its mirror reflection in daylight. They and ε are means over polarisations. The film is free-standing and has that mean ε, and the sunlight is AM1.5G. The sphere is far smaller than the wavelength, and a value for a range is a mean over photon energy.", "The lowest plasmon is taken as the first energy at which ε₁ rises through zero with an ε₂ under 2, or under 5 if that zero is sharp. The strongest peak of energy loss can lie far higher. Over 8 eV ε₁ often grazes zero, so the plasmon can be many eV wide, and another zero could have counted. Its energy hasn't been tested against measurement."], "structure": {"cell": {"a": 3.032, "b": 12.616, "c": 7.791}, "sites": [["Ir", "4c", 0, 0.4633, 0.25], ["Ir", "8f", 0, 0.3442, 0.5642], ["Ge", "4a", 0, 0, 0], ["Ge", "4c", 0, 0.2689, 0.25]], "relaxed_in": "r²SCAN", "starting_structure": "a calculated one from the Alexandria database"}, "values": {"unscreened_plasma_energy_of_free_electrons_eV": 3.66, "least_unscreened_plasma_energy_over_polarisations_eV": 2.05, "polarisation_of_plasmon_and_onset": "along a", "lowest_plasmon_eV": 22.73, "interband_onset_eV": null, "reflectance_percent": {"450 nm": 50, "550 nm": 49, "633 nm": 50, "650 nm": 51}, "permittivity_at_633_nm": {"ε1": 10, "ε2": 20}, "interband_ε2": {"0.5 eV": 12, "0.75 eV": 16, "1 eV": 27, "1.25 eV": 24, "1.5 eV": 21, "2 eV": 20, "3 eV": 18, "5 eV": 11}, "colour_CIELAB": {"L*": 76, "a*": 0, "b*": -1, "C*": 1}, "sunlight_absorbed_by_an_opaque_piece_percent": 47, "daylight_through_a_10_nm_film_percent": 20, "width_of_hyperbolic_range_eV": 0.25, "absorption_of_a_small_sphere_in_water_um2_per_um3": {"400 to 700 nm": 11, "700 to 1350 nm": 4.2}, "mean_interband_ε2_from_800_to_2500_nm": 21}, "ground_state": {"method": "r²SCAN", "program": "dft", "energy_above_hull_meV_per_atom": 82, "magnetic_order": "none"}, "notes_on_the_results": {"notes": ["The free electrons' plasma energy is 3.66 eV (5.5 along a, 2.3 along b and 2.0 along c). The plasmon is given for light polarised along a, where the crystal conducts best. That polarisation's ε₁ first rises through zero at 1.51 eV, but with an ε₂ of 17 that is too damped to count as a plasmon. The lowest zero that is sharp, or has little loss, is the plasmon at 22.73 eV.", "Up to 8 eV, the mean ε₂ of the transitions between bands has a local peak of 27 at 1.1 eV. For light polarised along a, the ε₂ of the transitions between bands is already over 1 at 0.3 eV, the lowest energy that is looked at, so no onset is given. A clear window, in which it stays under 1 just above the plasmon, is looked for only where the plasmon lies under 5 eV.", "At 633 nm, by axis, ε is −0.13 + 15i along a, 14 + 19i along b and 18 + 28i along c. Depending on the polarisation, it reflects 49% along a, 48% along b and 54% along c, a contrast of 6 points.", "The absorption of a small sphere of it in water has no strong, clear peak between 0.5 and 5 eV, but rises to 40 μm² per μm³ by 5 eV. The sphere's plasmon needs ε₁ near −3.5 and a small ε₂.", "From 0.46 eV to 0.71 eV the crystal is hyperbolic: ε₁ is negative for one polarisation and positive for another, and in both larger in size than ε₂. The loss matters least at 0.53 eV, where ε is −73 + 37i along a, 20 + 10i along b and 21 + 13i along c. Its lower end is set by the positive ε₁, and just beyond it ε is 14 + 16i along c. Its upper end is set by the negative ε₁, and just beyond it ε is −26 + 26i along a."]}, "run_times": {"this_property": ["r²SCAN single point with independent-particle optics (10 atoms, 450 k-points, 76 empty bands): 68 min on 4 vCPUs (AMD EPYC)."]}}